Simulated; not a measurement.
{"material": "amorphous Al₇₉La₁₆Ti₅ oxide", "nominal_atomic_percent": {"Al": 31.29, "La": 6.34, "O": 60.4, "Ti": 1.98}, "how_its_cells_were_made": "The learned potential PET-MAD-S 1.6 cooled 6 melts of about 101 atoms (starting temperature 3100 to 3400 K) at 68 to 76 K/ps, with its pressure corrected to DFT's, to 45% of their starting temperature, and then to 300 K in a few ps. VASP, in r²SCAN+rVV10 without spin, then relaxed each glass's atoms and volume at 0 K. Springs kept the hot anions from pairing. So fast a quench leaves more disorder than a real glass has, and the composition may really crystallise or unmix.", "cell": "Number 5 of 6. One cell's values scatter about the glass's.", "atoms_in_the_cell": {"Al": 32, "La": 6, "O": 61, "Ti": 2}, "structure": {"method": "A learned potential's quench, last relaxed in r²SCAN+rVV10 by our DFT code.", "cubic_cell_side_angstrom": 10.617, "positions_angstrom": {"Al": [[1.03, 3.58, 2.3], [4.78, 6.87, 9.83], [7.31, 4.01, 3.77], [5.83, 1.48, 3.28], [8.2, 8.54, 3.82], [7.48, 1.11, 0.47], [1.52, 9.0, 7.24], [9.86, 7.36, 0.88], [0.47, 3.2, 7.72], [10.05, 4.34, 5.48], [1.9, 7.58, 10.01], [10.45, 5.92, 8.99], [9.89, 7.35, 6.21], [10.18, 1.8, 0.09], [3.95, 0.24, 6.04], [1.07, 5.73, 3.89], [3.58, 2.44, 8.2], [2.92, 5.1, 1.06], [2.27, 0.63, 3.27], [3.66, 2.09, 0.75], [5.53, 8.06, 7.07], [4.37, 5.78, 3.72], [8.87, 4.21, 0.8], [9.75, 10.42, 5.57], [5.7, 4.04, 9.09], [1.57, 10.15, 0.88], [1.32, 2.15, 5.1], [8.59, 3.37, 8.67], [5.54, 3.81, 1.56], [7.75, 6.59, 8.77], [1.69, 0.57, 8.79], [9.83, 9.91, 2.13]], "La": [[4.83, 9.98, 9.19], [7.02, 6.79, 1.5], [2.68, 5.79, 7.05], [6.83, 1.41, 6.42], [8.86, 9.56, 8.92], [4.83, 9.39, 2.34]], "O": [[9.13, 0.49, 0.87], [1.07, 0.89, 10.46], [10.01, 2.3, 8.99], [8.37, 7.5, 5.27], [1.71, 2.34, 3.35], [2.82, 10.25, 7.63], [2.57, 0.9, 5.12], [4.16, 4.1, 8.22], [6.46, 0.66, 1.84], [9.43, 3.68, 7.06], [2.59, 8.11, 6.03], [5.24, 9.76, 6.78], [0.8, 10.59, 2.47], [3.63, 1.38, 9.68], [10.47, 1.35, 5.48], [3.13, 0.58, 1.61], [4.57, 1.62, 7.02], [2.66, 9.09, 10.54], [5.92, 5.05, 4.2], [6.92, 8.1, 8.17], [5.42, 6.95, 5.74], [5.15, 0.43, 4.49], [0.45, 10.04, 8.33], [8.97, 8.26, 2.23], [3.18, 6.3, 10.4], [6.61, 8.2, 3.28], [0.21, 6.0, 5.64], [2.82, 5.66, 4.61], [1.5, 7.51, 8.3], [4.34, 7.5, 8.28], [7.24, 5.63, 7.27], [1.67, 5.28, 2.24], [8.42, 10.47, 6.74], [7.23, 4.19, 1.98], [4.73, 2.53, 2.4], [0.97, 7.47, 3.56], [8.36, 4.79, 4.87], [9.15, 5.8, 1.51], [6.15, 5.7, 9.73], [6.97, 0.27, 9.63], [9.45, 6.98, 7.91], [1.14, 3.61, 6.05], [0.49, 6.6, 10.48], [10.33, 3.21, 1.17], [0.97, 4.77, 8.41], [5.39, 8.13, 0.29], [4.53, 5.21, 1.93], [2.5, 3.4, 0.88], [0.11, 8.98, 0.71], [7.04, 2.37, 4.19], [8.92, 4.95, 9.55], [8.43, 7.52, 10.27], [9.07, 10.05, 3.93], [0.05, 8.92, 6.07], [2.9, 9.6, 3.59], [4.04, 7.4, 3.19], [8.13, 2.73, 0.0], [5.18, 3.24, 10.6], [0.05, 4.26, 3.77], [6.91, 3.09, 8.23], [1.87, 2.14, 7.99]], "Ti": [[7.04, 6.09, 5.62], [2.55, 7.97, 4.22]]}}, "density": {"method": "The volume that VASP's r²SCAN+rVV10 gave after the learned potential's quench.", "known_error": "It was 4% from the measured density (root mean square) in 45 oxide glasses and dense films.", "g_per_cm3": 3.84}, "thermal_conductivity": {"method": "Calculated by the harmonic theory of Allen and Feldman, in r²SCAN+rVV10 without spin, by our plane-wave PAW DFT code. That relaxed the cell's atoms again at its volume, to 0.003 eV/Å, and found its force constants by perturbation theory, at 500 eV and Γ. They were interpolated to 4×4×4 wavevectors, with the long-ranged forces of the Born charges. A mode's diffusivity sums its couplings to the others by the heat flux, and we gave that sum's delta function a Gaussian's standard deviation of 1.4 meV, which is four spacings of the lower half of the modes. The modes have Bose–Einstein statistics, and the structure is frozen at every temperature. Anharmonicity, the long free paths of sound waves, any electrons' heat and a film's interfaces are left out.", "known_error": "It usually reads low, and it failed its check on films. For about 55 bulk oxide glasses at room temperature, it gave a median 0.8 of the measured value, and 0.65 to 1.1 for eight in ten. About a quarter of those were measured as diffusivities, which we multiplied by our own heat capacities. For 19 oxide and nitride films the median was 0.8 too, but that range was 0.5 to 1.6, and it predicted the changes between one laboratory's films no better than assuming none. In–Zn and In–Ga–Zn oxides read 0.45 to 0.75, and no oxide of Hf or Zr could be checked. Other temperatures are nearly unchecked, and the cold values can be much lower still, as Si₃N₄'s was at 100 K.", "at_300_k_w_per_m_k": 1.12, "along_x_y_and_z_at_300_k_w_per_m_k": [1.08, 1.12, 1.17], "by_temperature_w_per_m_k": {"100 K": 0.457, "150 K": 0.699, "200 K": 0.884, "250 K": 1.02, "300 K": 1.12, "400 K": 1.26, "500 K": 1.33, "600 K": 1.38}}, "dielectric_response": {"method": "Perturbation theory in r²SCAN+rVV10 by our DFT code, on a shifted 2×2×2 mesh, with the ions' part from the harmonic modes at Γ. One soft mode can dominate that part in a cell.", "known_error": "These weren't themselves checked against measurements. In 356 oxide cells both constants were a median 2% above those of a method in VASP, whose static constant erred by about 25% against measured oxides. That one was 1.6 to 1.8 times too high for five of nine films with much La or Zr, and only 0.4 to 0.6 of the four highest measured constants, those of Nb₂O₅, SrTa₂O₆, LaLuO₃ and a bismuth borate.", "electronic_dielectric_constant": 3.14, "static_dielectric_constant": 11.5, "mean_born_charges_e": {"Al": 2.79, "La": 3.91, "O": -1.97, "Ti": 3.68}}, "run_times": ["r²SCAN+rVV10 relaxation, perturbation theory with a field and Allen–Feldman sums in our DFT code (101 atoms): 375 s on 16 vCPUs (AMD EPYC)."]}